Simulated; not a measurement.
{"formula": "TlCoZrS3", "space_group": "P2_1/m", "property": "band gap", "method": {"name": "HSE06, without phonons or spin–orbit coupling, but for the values that name the coupling", "program": "dft", "known_error": "In our tests on 44 magnetic insulators of 3d metals, HSE06 missed the measured gap, mostly an edge of absorption, by 0.7 eV on average, and was usually too wide."}, "notes": ["Whether the gap is direct is judged in the zone of the magnetic cell, which is twice as large as the crystal's primitive cell and folds its bands.", "HSE06 can open a false gap in a magnetic chalcogenide, pnictide or intermetallic compound of V, Cr, Fe, Co or Ni that is really a metal, or make a real gap far too wide: in one of our tests three times the measured one.", "That is with the moments along c, and is only an estimate, since a magnet's band edges may be other states in the two methods.", "The remaining notes are on the crystal's structure and ground state.", "r²SCAN's large moments can open a gap in a chalcogenide or pnictide of Fe, Co or Ni that is really a metal, as FeSe is, though a real gap may also be over twice as wide.", "r²SCAN can choose the wrong magnetic order, or give one to a crystal that really has none."], "caution": "The crystal's structure or ground state is in some doubt; see the notes after the results.", "values": {"band_gap_eV": 1.09, "gap_type": "indirect", "least_direct_gap_eV": 1.18, "band_gap_with_spin_orbit_eV": 1.08}, "structure": {"cell": {"a": 8.539, "b": 3.687, "c": 9.286, "beta": 112}, "sites": [["Tl", "2e", 0.231, 0.25, 0.2464], ["Co", "2e", 0.0776, 0.25, 0.6093], ["Zr", "2e", 0.6909, 0.25, 0.1632], ["S", "2e", 0.1123, 0.25, 0.8648], ["S", "2e", 0.5329, 0.25, 0.8555], ["S", "2e", 0.7907, 0.25, 0.4542]], "relaxed_in": "r²SCAN", "starting_structure": "a calculated one from the Alexandria database"}, "ground_state": {"method": "r²SCAN", "program": "dft", "energy_above_hull_meV_per_atom": 0, "band_gap_eV": 0.62, "band_gap_with_spin_orbit_eV": 0.61, "magnetic_order": "antiferromagnetic"}, "notes_on_the_results": {"notes": ["The gap with spin–orbit coupling is HSE06's, less the 0.01 eV that the coupling takes from the gap in r²SCAN on this structure.", "The remaining notes are on the crystal's structure and ground state.", "Against the structure on which the magnetic orders were first compared, the lowest one's relaxation strains the crystal by up to 1.3% and shifts atoms by up to 0.11 Å."]}, "run_times": {"this_property": ["HSE06 single point with band energies (24 atoms, 18 k-points, bands at 7 k-points, spin-polarised): 66 s on 16 vCPUs (AMD EPYC).", "HSE06 single point with band energies (24 atoms, 18 k-points, bands at 7 k-points, spin-polarised): 88 s on 32 vCPUs (Intel Xeon).", "PBEsol+U single point, 2 runs (24 atoms, 6 k-points, spin-polarised): 16 to 22 s each on 4 vCPUs (Intel Xeon).", "PBEsol+U search for the lowest filling of the orbitals (24 atoms, 6 k-points, spin-polarised, light settings): 3.8 min on 4 vCPUs (Intel Xeon).", "Together these used 82 vCPU-minutes."]}}